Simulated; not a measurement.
{"formula": "BaMg2ZnGa", "space_group": "I4mm", "property": "optical response and colour of a metal", "method": {"name": "r²SCAN", "program": "dft", "known_error": "In our tests on 21 metals, its reflectance near 633 nm missed the measured one by 4 percentage points in the median, but by 19 to 28 in copper, TiN and AuAl₂, and in an earlier test by 38 in VN."}, "notes": ["The spectrum is that of independent particles, without local fields or spin–orbit coupling. The free electrons' damping isn't calculated, but taken as 0.1 eV. The transitions between bands are smeared by 0.1 eV, and their lifetimes, which would smooth peaks and dips, are left out.", "A reflectance is a flat surface's at normal incidence, and the colour is that of its mirror reflection in daylight. They and ε are means over polarisations. The film is free-standing and has that mean ε, and the sunlight is AM1.5G. The sphere is far smaller than the wavelength, and a value for a range is a mean over photon energy.", "The lowest plasmon is taken as the first energy at which ε₁ rises through zero with an ε₂ under 2, or under 5 if that zero is sharp. The strongest peak of energy loss can lie far higher. Over 8 eV ε₁ often grazes zero, so the plasmon can be many eV wide, and another zero could have counted. Its energy hasn't been tested against measurement."], "values": {"unscreened_plasma_energy_of_free_electrons_eV": 4.28, "least_unscreened_plasma_energy_over_polarisations_eV": 3.74, "polarisation_of_plasmon_and_onset": "along c", "lowest_plasmon_eV": 10.48, "interband_onset_eV": null, "reflectance_percent": {"450 nm": 56, "550 nm": 62, "633 nm": 62, "650 nm": 61}, "permittivity_at_633_nm": {"ε1": -7.2, "ε2": 20}, "interband_ε2": {"0.5 eV": 39, "0.75 eV": 30, "1 eV": 32, "1.25 eV": 26, "1.5 eV": 17, "2 eV": 19, "3 eV": 8.0, "5 eV": 3.7}, "plasmonic_quality_−ε1/ε2_at_633_nm": 0.36, "colour_CIELAB": {"L*": 83, "a*": -2, "b*": 5, "C*": 5}, "sunlight_absorbed_by_an_opaque_piece_percent": 38, "daylight_through_a_10_nm_film_percent": 26, "width_of_hyperbolic_range_eV": 0.0, "absorption_of_a_small_sphere_in_water_um2_per_um3": {"400 to 700 nm": 21, "700 to 1350 nm": 5.6}, "mean_interband_ε2_from_800_to_2500_nm": 28}, "structure": {"cell": {"a": 4.752, "c": 11.457}, "sites": [["Ba", "2a", 0, 0, 0], ["Mg", "4b", 0, 0.5, 0.2448], ["Zn", "2a", 0, 0, 0.3898], ["Ga", "2a", 0, 0, 0.6119]], "relaxed_in": "r²SCAN", "starting_structure": "a calculated one from the Open Quantum Materials Database"}, "ground_state": {"method": "r²SCAN", "program": "dft", "energy_above_hull_meV_per_atom": 17, "magnetic_order": "none"}, "notes_on_the_results": {"notes": ["The free electrons' plasma energy is 4.28 eV (3.7 across c and 5.2 along c). The plasmon is given for light polarised along c, where the crystal conducts best. With the transitions between bands, the lowest plasmon lies at 10.48 eV, where that polarisation's ε₁ rises through zero and ε₂, with the free electrons' part, is 0.29.", "For light polarised along c, the ε₂ of the transitions between bands is already over 1 at 0.3 eV, the lowest energy that is looked at, so no onset is given. A clear window, in which it stays under 1 just above the plasmon, is looked for only where the plasmon lies under 5 eV.", "The absorption of a small sphere of it in water has no strong, clear peak between 0.5 and 5 eV, but rises to 154 μm² per μm³ by 5 eV. The sphere's plasmon needs ε₁ near −3.5 and a small ε₂.", "From 0.74 eV to 1.12 eV, ε₁ is negative for one polarisation and positive for another, and that is the widest of several such stretches. But to count as hyperbolic it has to be larger in size than ε₂ in both, and no such range is 0.05 eV wide. Within that stretch it comes nearest at 0.92 eV, where ε is 5.5 + 31i across c and −31 + 40i along c."]}, "run_times": {"this_property": ["r²SCAN single point with independent-particle optics (5 atoms, 512 k-points, 42 empty bands, k·p interpolation between the k-points): 9.4 min on 4 vCPUs (AMD EPYC)."]}}